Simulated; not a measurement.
{"formula": "HfNb3O6", "space_group": "R-3", "property": "point defect", "of": {"defect": "interstitial H"}, "method": {"name": "DD-RSH-CAM supercell at one k-point, with the atoms held where r²SCAN left them after a search in PBEsol, and corrected for its size", "program": "VASP 6.6.1, with our DFT code for the band gap and the permittivities, and pydefect 0.10.1 for the correction", "known_error": "Hydrogen's levels were 0.13 eV from measured ones on average in eight semiconductors."}, "notes": ["Charges from +1 to −1 were calculated, in a supercell of 80 atoms whose images lie 10.6 Å apart. There, at one k-point, VASP relaxed twelve defect structures with PBEsol, and then, with r²SCAN, the best at each charge that the defect held. A relaxation stops, often at its first step in the second functional, once it is predicted to gain under 4 meV more in the first or 8 meV in the second, and that gain is counted. One that runs out of steps may have up to 50 meV left. The size correction (after Kumagai and Oba) uses a static permittivity of 12.9 to 13.1 by axis.", "Only a few of its possible places were calculated, so a lower one may have been missed. Only the nearest neighbours are listed, so longer bonds may be left out.", "The remaining notes are on the crystal's structure and ground state.", "The gap in r²SCAN is typically 20 to 30% too narrow, by our tests."], "caution": "Some of these results are doubtful; see the notes after them.", "structure": {"cell": {"a": 8.152, "c": 14.552}, "sites": [["Hf", "6c", 0, 0, 0.2246], ["Nb", "18f", 0.0212, 0.21, 0.4226], ["O", "18f", 0.0222, 0.204, 0.6726], ["O", "18f", 0.0818, 0.5044, 0.8305]], "relaxed_in": "r²SCAN", "starting_structure": "a guess, made by putting other elements into another crystal's structure, and relaxing or resizing it with learned potentials"}, "values": {"host_band_gap_eV": 2.4, "stable_charges": null, "transition_levels": [{"charges": "+1/-1", "above_valence_band_eV": null, "below_conduction_band_eV": null}]}, "ground_state": {"method": "r²SCAN", "program": "our DFT code", "energy_above_hull_meV_per_atom": 0, "magnetic_order": "none"}, "notes_on_the_results": {"notes": ["VASP then ran DD-RSH-CAM on two of the defect's structures and on the perfect cell, with the atoms held. Those are the states that were stable in r²SCAN or might become so, and the hybrid hasn't tested any other charge. The valence-band top is the perfect cell's highest level, moved by r²SCAN's step from its k-point to the true top, and the gap of 2.4 eV is DD-RSH-CAM's by our DFT code. These values leave out spin–orbit coupling, which hardly changes the ground state's gap. DD-RSH-CAM's share of exact exchange falls from 100% at short range to 16% at long range, which is the inverse of the crystal's electronic permittivity, and is half way between at 0.3 Å. Where a band edge is made of d levels whose shell isn't full, DD-RSH-CAM's gap can be far too wide: by 1 to 3 eV in the monoxides from MnO to NiO (Liu et al., 2020, J. Phys.: Condens. Matter 32, 015502). In our tests it is 0.7 eV too wide in TiO₂, whose shell is empty, and in LiCoO₂, whose cobalt has no moment, it is 6.5 eV where HSE06 gives 4.2.", "As the Fermi level rises through the gap, the defect's charge seems to go from +1 to −1. (+1/−1) isn't settled: at a charge of 0, its electron might trap itself in so polar a crystal, and no distortion that would trap it was calculated. Whatever that state's energy, the charges +1 and −1 cross 1.92 eV above the valence-band top and 0.49 eV below the conduction-band bottom, so the donor level is at least that deep. The charge of −1 may not be stable at all, since the state at a charge of 0 may lie lower.", "Counting from the valence-band top, the study from r²SCAN's energies, in HSE06's gap of 2.0 eV, has (+1/−1) unsettled at 1.47 eV. Not all of that study's levels are settled.", "At a charge of +1, it has 6 Nb at 2.02 Å. At a charge of −1, it has 6 Nb at 1.98 Å."]}, "run_times": {"this_property": ["Our DFT code, r²SCAN DFPT permittivity and Born charges with their ground state (20 atoms, 80 k-points, 6×6×6 k-mesh for the field's response in a reduced basis): 9.3 min on 16 vCPUs (Intel Xeon).", "Our DFT code, RPA@r²SCAN dielectric matrix at one q-point with its ground state (20 atoms, 4 k-points, 1,165 empty bands, 150 eV screening cutoff): 28 s on 16 vCPUs (Intel Xeon).", "Our DFT code, DD-RSH-CAM single point (20 atoms, 4×4×4 k-mesh): 1.7 min on 16 vCPUs (Intel Xeon).", "Our DFT code, DD-RSH-CAM's screened stand-in single point with band energies (20 atoms, 4×4×4 k-mesh, bands at 1 k-point): 86 s on 16 vCPUs (AMD EPYC).", "Our DFT code, r²SCAN single point (20 atoms, 50 k-points): 10 s on 4 vCPUs (Intel Xeon).", "Our DFT code, HSE06 single point with band energies (20 atoms, 4×4×4 k-mesh, bands at 1 k-point): 80 s on 16 vCPUs (Intel Xeon).", "Our DFT code, r²SCAN single point with band energies (20 atoms, 81 k-points, bands at 4 k-points): 19 s on 4 vCPUs (Intel Xeon).", "Our DFT code, r²SCAN DFPT Γ-point phonons, permittivity and Born charges with their ground state (20 atoms, 80 k-points, 6×6×6 k-mesh for the field's response in a reduced basis): 13 min on 16 vCPUs (Intel Xeon).", "pydefect, finite-size charge corrections, 15 runs: 2 to 3 s each on 4 vCPUs (Intel Xeon), summing to 34 s.", "Its runs, timed or not, include those on the perfect crystal, and the semilocal search for the defect's structures."]}}